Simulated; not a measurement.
{"formula": "Sb2Se3", "space_group": "Pnma", "property": "point defect", "of": {"defect": "Sn on Sb's site", "site": ["Sb", "4c", 0.3552, 0.25, 0.9615]}, "method": {"name": "DD-RSH-CAM supercell at one k-point, with the atoms relaxed from where r²SCAN+rVV10 left them after a search in PBEsol, and corrected for its size, with r²SCAN+rVV10's changes of energy in a larger supercell of 120 atoms", "program": "VASP 6.6.1, with our DFT code for the band gap and the permittivities, and pydefect 0.10.1 for the correction", "known_error": "Seventeen donors' levels were 0.19 eV from measured ones on average, but the six deeper than 0.1 eV were 0.4 off and the worst 1.7; those tests had no larger supercell and no relaxation in the hybrid."}, "notes": ["Only the nearest neighbours are listed, so longer bonds may be left out. An element's sites are numbered in the order in which the structure lists them.", "The remaining notes are on the crystal's structure and ground state.", "Without spin–orbit coupling, a narrow gap in r²SCAN+rVV10 of a compound of Sb, Te, Hg or Tl can be too wide as well as too narrow."], "structure": {"cell": {"a": 12.011, "b": 3.989, "c": 11.603}, "sites": [["Sb", "4c", 0.0302, 0.25, 0.1709], ["Sb", "4c", 0.3552, 0.25, 0.9615], ["Se", "4c", 0.0531, 0.25, 0.6287], ["Se", "4c", 0.2104, 0.25, 0.306], ["Se", "4c", 0.3721, 0.25, 0.5542]], "relaxed_in": "r²SCAN+rVV10", "starting_structure": "a measured one from the Crystallography Open Database"}, "values": {"host_band_gap_eV": 1.38, "stable_charges": [1, -1], "transition_levels": [{"charges": "+1/-1", "above_valence_band_eV": 0.49, "below_conduction_band_eV": 0.89}]}, "ground_state": {"method": "r²SCAN+rVV10", "program": "our DFT code", "energy_above_hull_meV_per_atom": 0, "magnetic_order": "none"}, "notes_on_the_results": {"notes": ["Charges from +1 to −1 were calculated, in a supercell of 60 atoms whose images lie 11.6 Å apart. There, at one mean-value k-point, away from Γ, VASP relaxed 33 defect structures with PBEsol, and then, with r²SCAN+rVV10, the best at each charge that the defect held. A relaxation stops, often at its first step in the second functional, once it is predicted to gain under 4 meV more in the first or 8 meV in the second, and that gain is counted. One that runs out of steps may have up to 50 meV left. The size correction (after Kumagai and Oba) uses a static permittivity of 13 to 111 by axis. Each of two sites of Sb had its own search through the charges. The numbers here are for the site Sb2, on which the defect costs least in r²SCAN+rVV10, to within 0.05 eV, at a charge of +1.", "VASP then relaxed the perfect cell and three of the defect's structures in DD-RSH-CAM, on the same lattice but without dispersion forces. The perfect cell's atoms moved by up to 0.07 Å, which gained 0.55 eV, and the defect's structures were given the same moves beforehand. The valence-band top is the perfect cell's highest level, moved by r²SCAN's step from its k-point to the true top. The gap of 1.38 eV is DD-RSH-CAM's by our DFT code on r²SCAN's structure, plus the 0.04 eV by which relaxing widened it at the cell's k-point. These values leave out spin–orbit coupling, which narrows the ground state's gap by 0.08 eV. DD-RSH-CAM's share of exact exchange falls from 100% at short range to 7% at long range, which is the inverse of the crystal's electronic permittivity, and is half way between at 0.4 Å.", "With r²SCAN+rVV10, VASP also relaxed the states that are stable or nearly so in a larger supercell, of 120 atoms whose images lie 16.7 Å apart, and corrected them likewise. That changed their energies by −0.03 eV at +1, 0.00 eV at 0 and +0.01 eV at −1. DD-RSH-CAM wasn't run in that cell, and its energies at those charges are given the same changes.", "As the Fermi level rises through the gap, the defect's charge goes from +1 to −1. (+1/−1) lies 0.49 eV above the valence-band top and 0.89 eV below the conduction-band bottom. It takes more than one electron at once (negative U), and there the charge 0 lies 0.11 eV higher.", "Counting from the valence-band top, the study from r²SCAN+rVV10's energies, in HSE06's gap of 1.4 eV, has (+1/−1) at 0.46 eV. That puts (+1/−1) 0.95 eV below HSE06's conduction-band bottom.", "At a charge of −1, it has 5 Se at 2.73 to 3.03 Å, where Sb had 5 Se at 2.54 to 2.95 Å. At a charge of +1, it has 5 Se at 2.53 to 2.74 Å, where Sb had 5 Se at 2.54 to 2.95 Å, and lies 0.5 Å off the site.", "The defect's own relaxation in DD-RSH-CAM gained 0.02 eV at +1, 0.01 eV at 0 and 0.02 eV at −1.", "The following capture's numbers are only for information, and aren't settled, since one of its two states isn't counted as stable. At a charge of 0 the defect can capture an electron from the conduction-band bottom, which frees 1.00 eV. The atoms then move, by 6.1 amu^½ Å in mass-weighted distance, and give 0.44 eV to phonons, so the emission peaks at 0.56 eV. Of that relaxation, 0.09 eV is the correction for the cell's size, mostly for the ions' polarisation beyond it. The motion and its forces are only those within the cell. By the forces that set off that motion, the phonons' mean energy is 15 meV, and so the Huang–Rhys factor is 29. That makes the band 0.19 eV wide at half its height in the cold, and 0.36 eV at 300 K. The two states' parabolas cross 0.17 eV up, which is the classical barrier to capture without light. Any error in DD-RSH-CAM's gap passes into these energies. This capture is at the level (0/−1), 0.38 eV above the valence-band top and 1.00 eV below the conduction-band bottom. That isn't among the levels above, since the state at a charge of 0 misses being stable by 0.11 eV where it comes nearest. In that state, with one unpaired electron and 44% of the atoms' spin on one Sn and one Se, it has 5 Se at 2.61 to 2.90 Å, where Sb had 5 Se at 2.54 to 2.95 Å.", "The levels on the other site are only for information, and are from r²SCAN+rVV10's energies in the first supercell, counted from HSE06's valence-band top. On Sb1 it costs 0.06 eV less in mid-gap, and has (+1/−1) at 0.32 eV."]}, "run_times": {"this_property": ["Our DFT code, r²SCAN DFPT permittivity and Born charges with their ground state (20 atoms, 40 k-points, 240-point k-mesh for the density and further k-points of its own for the field's response): 6.2 min on 16 vCPUs (AMD EPYC).", "Our DFT code, RPA@r²SCAN dielectric matrix at one q-point with its ground state (20 atoms, 2 k-points, 2,319 empty bands, 100 eV screening cutoff): 1.7 min on 16 vCPUs (AMD EPYC).", "Our DFT code, DD-RSH-CAM single point (20 atoms, 32 k-points): 3.4 min on 32 vCPUs (AMD EPYC).", "Our DFT code, DD-RSH-CAM's screened stand-in single point with band energies (20 atoms, 32 k-points, bands at 4 k-points): 4.3 min on 32 vCPUs (AMD EPYC).", "Our DFT code, r²SCAN single point (20 atoms, 20 k-points): 16 s on 4 vCPUs (AMD EPYC).", "Our DFT code, r²SCAN single point (20 atoms, 84 k-points): 13 s on 16 vCPUs (AMD EPYC).", "Our DFT code, r²SCAN single point with band energies, 3 runs (20 atoms, 20 k-points): from 10 s (bands at 41 k-points) to 18 s (bands at 59 k-points) on 16 vCPUs (AMD EPYC), summing to 44 s.", "Our DFT code, r²SCAN single point with band energies (20 atoms, 32 k-points, bands at 4 k-points): 24 s on 4 vCPUs (AMD EPYC).", "Our DFT code, HSE06 single point with band energies (20 atoms, 32 k-points, bands at 4 k-points): 4.3 min on 32 vCPUs (AMD EPYC).", "Our DFT code, r²SCAN DFPT Γ-point phonons, permittivity and Born charges with their ground state (20 atoms, 40 k-points, 240-point k-mesh for the density and further k-points of its own for the field's response): 8.1 min on 16 vCPUs (AMD EPYC).", "Our DFT code, r²SCAN DFPT Γ-point phonons with their ground state (20 atoms, 162 k-points): 3.9 min on 16 vCPUs (AMD EPYC).", "pydefect, finite-size charge corrections, 36 runs: 2 to 4 s each on 4 vCPUs, summing to 98 s.", "Its runs, timed or not, include those on the perfect crystal, and the semilocal search for the defect's structures."]}}